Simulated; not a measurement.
{"step": "CH3CH2CH3* → CH3CHCH3* + H*", "face": "TiN(100)", "about": "Part of a network of reactions for the thermal atomic layer deposition of TiN on itself. The slab was cut from the crystal at rev-vdW-DF2's lattice (a = 4.230 Å), and is 6.4 Å thick, with its lowest 50% of atoms held and N and Ti outermost. In rev-vdW-DF2 it had the lowest surface energy of 6 endings with the film's own formula, of 6 low-index faces that aren't polar, each in its smallest cell. In rev-vdW-DF2's tests of this slab with Cl, CO and an adatom, a finer k-mesh than the energies' moved an energy of adsorption by up to 0.03 eV (1.4%), a wider cell (where the site was the same) by 0.010 eV (0.5%), and more held layers by 0.12 eV (6.2%), where the percentages are of those energies' mean size. Its low work function can bring the program's warning of density in the vacuum, but 7.5 Å more vacuum moved the energies of NH₃, NH₂ and Br by under 0.001 eV (0.1% of their binding). Vibrations are taken on a rigid slab, so by the reduced mass the stretch of a bond to one of its N, other than H's, can be a quarter or more too low.", "method": "Plane-wave PAW DFT in our DFT code. rev-vdW-DF2 made the structures and vibrations, from starts that learned potentials proposed, and r²SCAN+rVV10, optB88-vdW and RPBE are single points on those structures. optB88-vdW is close kin to rev-vdW-DF2, so their agreement shows little, and RPBE has no dispersion, so it binds large fragments too weakly. A star marks what is adsorbed. Each fragment is alone in its cell on a clean face, where a film that grows is crowded and rough. Energies are electronic, with no zero-point energy unless they say so. The slab is Ti48N48, with its lowest 48 atoms held, in a cell of 1.07 nm² by 25 Å, with a dipole correction. Its k-mesh is 2×2 shifted for structures and 3×3 for energies, which are extrapolated from a Gaussian smearing of 0.2 eV. Each energy had a search for lower electronic states. rev-vdW-DF2's also tested for a magnet, and the other methods have spin only where it found one. Wavenumbers are with the slab held still, so by the reduced mass the stretch of a bond to one of its atoms is too low, by up to about half where that atom is much the lighter. Reactants and products are each at their lowest found, and apart, from runs that aren't among those timed here. Free molecules and solids were relaxed in rev-vdW-DF2 too, in cells and meshes of their own, and each method has one cutoff for them and the slab. Atoms count as bonded within 1.22 times the sum of their covalent radii plus 0.1 Å, and hollows of different stacking aren't told apart.", "search": "The learned potential PET-MAD began 18 scans and 40 guesses with the bonds half made, and refined the lowest, which it also tried at 24 other places. Another learned potential climbed from 32 copies of the lowest tops. DFT tried 2 of the lowest paths, and a lower one may exist. Moves between sites and conformers are taken to be faster than the step. One calculator jumped between all these structures, which is the likely cause of any warning on its trajectory's energy.", "known_errors": ["Against 15 barriers of small molecules on Ru, Rh, Ir and NiAl, derived from measurements (three are those of functionals that match molecular beams, one of them RPBE), the mean absolute error was 0.41 eV (46% of the mean size) in rev-vdW-DF2, 0.50 (55%) in r²SCAN+rVV10, 0.35 (39%) in optB88-vdW and 0.16 (18%) in RPBE. On average rev-vdW-DF2 put the 7 from the gas 0.56 eV (77%) too low, the 5 splittings on the surface 0.29 eV (31%) too low and the 3 recombinations 0.28 eV (22%) too high. In rev-vdW-DF2, 29 differences between them of over 0.2 eV (0.87 on average) were 58% off, and 86% had the right sign. So rev-vdW-DF2 missed our pass mark (0.2 eV and 25%, with differences under 50% off and 85% right in sign). RPBE met it. Trends between faces are barely tested. No measured case had a halogen, a precursor or a large ligand, or was on Mo or a silicide.", "A random 162 steps were searched again on PET-MAD alone, about three times as hard and from another seed. In rev-vdW-DF2 its top was over 0.1 eV lower (about 14% of a typical barrier) in 24, and that much higher in 11. Only 10 of the lower ones were converged saddles that lead to the products, and those were at most 0.5 eV lower.", "As a test of the program alone, VASP made r²SCAN+rVV10 single points on the same structures for 1099 steps of smaller fragments without spin. Its barriers differed from our DFT code's by a mean 0.004 eV (0.6% of their mean size), and by at most 0.03."], "outcome": "The top is a saddle that was converged on DFT's forces, with a negative curvature along its mode. DFT relaxations from its two sides gave the structures before and after it. Those could stop at 0.05 eV/Å, so either may be a shelf and no true minimum.", "top_above_the_reactants_eV": {"rev-vdW-DF2": 1.45, "r²SCAN+rVV10": 1.42, "optB88-vdW": 1.52, "RPBE": 1.78, "range": "0.36 eV, 23% of their mean size (0.10 eV without RPBE)"}, "top_above_the_free_molecule_eV": {"rev-vdW-DF2": 1.1, "r²SCAN+rVV10": 0.99, "optB88-vdW": 1.07, "RPBE": 2.01, "range": "1.02 eV, 79% of their mean size (0.11 eV without RPBE)", "signs": "agree"}, "reaction_energy_eV": {"rev-vdW-DF2": 1.07, "r²SCAN+rVV10": 0.82, "optB88-vdW": 0.97, "RPBE": 1.31, "range": "0.49 eV, 47% of their mean size (0.25 eV without RPBE)", "signs": "agree"}, "rates": {"about": "By transition-state theory, at kT/h over the highest in free energy of the top and the two sides, with no tunnelling, diffusion or count of equivalent paths. Where two fragments meet, a constant is per site, and is to be multiplied by both coverages. The adsorbate's atoms vibrate harmonically on a rigid slab, with imaginary modes and those under 50 cm⁻¹ raised to that, which understates the entropy of what is loosely bound.", "°C": [200, 300, 400], "forward": {"rev-vdW-DF2_zero_point_change_to_the_top_eV": -0.13, "rev-vdW-DF2_prefactor_over_the_top_at_300_°C_per_s": "3.4e+11", "log10_rate_constant_per_s": {"rev-vdW-DF2": [-2.6, -0.1, 1.6], "r²SCAN+rVV10": [-2.3, 0.2, 1.9], "optB88-vdW": [-3.3, -0.7, 1.1], "RPBE": [-6.1, -3.0, -0.8], "range": [3.8, 3.2, 2.7], "range_without_RPBE": [1.0, 0.9, 0.8]}}, "backward": {"rev-vdW-DF2_zero_point_change_to_the_top_eV": 0.06, "rev-vdW-DF2_prefactor_over_the_top_at_300_°C_per_s": "6.2e+12", "log10_rate_constant_per_s": {"rev-vdW-DF2": [8.1, 8.9, 9.5], "r²SCAN+rVV10": [5.8, 7.0, 7.9], "optB88-vdW": [6.4, 7.5, 8.3], "RPBE": [7.1, 8.1, 8.8], "range": [2.3, 1.9, 1.6], "range_without_RPBE": [2.3, 1.9, 1.6]}}, "from_the_gas": {"about": "Of an ideal gas that is trapped at every collision, and then either leaves or takes this step, on 15 sites a nm².", "collisions_per_site_and_s_at_10_Pa": [12000.0, 11000.0, 10000.0], "log10_chance_per_collision": {"rev-vdW-DF2": [-14.7, -12.7, -11.3], "r²SCAN+rVV10": [-13.5, -11.7, -10.5], "optB88-vdW": [-14.3, -12.4, -11.0], "RPBE": [-24.4, -20.7, -18.1], "range": [10.9, 9.0, 7.6], "range_without_RPBE": [1.2, 1.0, 0.8]}}}, "in_rev-vdW-DF2": {"apart": {"CH3CH2CH3*": "no bond to the slab", "CH3CHCH3*": "C to 1 Ti", "H*": "H to 1 Ti"}, "along_the_path": {"before": {"eV_against_the_top_on_the_structures_mesh": -1.43, "parting_C5–H6_Å": 1.11, "bonded": "no bond to the slab"}, "top": {"eV_against_the_top_on_the_structures_mesh": 0.0, "parting_C5–H6_Å": 1.65, "bonded": "C to 1 Ti; H to 1 N and 1 Ti"}, "after": {"eV_against_the_top_on_the_structures_mesh": -0.02, "parting_C5–H6_Å": 1.88, "bonded": "C to 1 Ti; H to 1 N and 1 Ti"}}, "at_the_top": {"bonds_to_the_slab_Å": {"C5–Ti(s)": [2.39], "H6–N(s)": [1.15], "H6–Ti(s)": [1.95]}, "own_bonds_Å": {"C1–C5": 1.53, "C5–C8": 1.53}, "bader_charge_e": -0.14, "bader_charges_e": {"C1": 0.01, "C5": -0.3, "C8": 0.01}, "work_function_eV": {"clean": 3.17, "with_it": 3.29}, "d_band_centre_of_the_bonded_atoms_when_clean_eV": 0.79, "largest_move_of_a_slab_atom_Å": 0.16, "wavenumbers_cm-1": "230i 58 80 109 199 221 230 236 399 699 856 887 932 952 989 1070 1094 1146 1269 1333 1355 1422 1437 1442 1451 1745 2825 2839 2893 2899 2907 2979 2989", "structure_Å": "C1 0.00 0.00 2.89; H2 -0.30 1.03 2.60; H3 0.01 0.00 4.00; H4 -0.80 -0.68 2.56; C5 1.35 -0.38 2.29; H6 1.15 0.64 1.01; H7 1.54 -1.46 2.48; C8 2.49 0.44 2.89; H9 2.45 0.46 4.00; H10 3.47 0.05 2.59; H11 2.44 1.50 2.57; Ti(s) 1.47 -0.98 -0.02; N(s) 1.03 1.23 0.03"}}, "notes": ["In RPBE the reactant lies above the free molecule at this structure, so that method's rates here mean little.", "No barrier was sought between the gas and its adsorbed state."], "run_times": ["a search for a fragment's poses with the learned potential PET-MAD (107 atoms): 434 s on 16 vCPUs (AMD EPYC).", "a search for a step's saddles with the learned potential PET-MAD (107 atoms): 1,710 s on 16 vCPUs (Intel Xeon).", "rev-vdW-DF2 search for a saddle and its ends in our DFT code, with the learned potential PET-MAD choosing the steps (107 atoms): 1,689 s on 16 vCPUs (Intel Xeon).", "rev-vdW-DF2 relaxation of a slab in our DFT code (96 atoms): 72 s on 16 vCPUs (Intel Xeon).", "rev-vdW-DF2 single point on a slab in our DFT code, with a search for lower electronic states, 3 runs (96 to 107 atoms): 53 to 467 s each on 16 vCPUs (AMD EPYC, Intel Xeon).", "r²SCAN+rVV10 single point on a slab in our DFT code, with a search for lower electronic states, 2 runs (96 to 107 atoms): 141 to 254 s each on 16 vCPUs (AMD EPYC).", "optB88-vdW single point on a slab in our DFT code, with a search for lower electronic states, 2 runs (96 to 107 atoms): 53 to 118 s each on 16 vCPUs (AMD EPYC, Intel Xeon).", "RPBE single point on a slab in our DFT code, with a search for lower electronic states, 2 runs (96 to 107 atoms): 125 to 170 s each on 16 vCPUs (Intel Xeon).", "searches for saddles and their ends with a learned potential, and not DFT (107 atoms): 20 s on one shared H100.", "rev-vdW-DF2 force constants of an adsorbate by finite differences in our DFT code, 2 runs (107 atoms): 504 to 1,015 s each on 16 vCPUs (AMD EPYC, Intel Xeon)."]}